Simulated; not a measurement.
{"formula": "Ba3SiO5", "space_group": "P-43m", "property": "band gap under pressure", "method": {"name": "r²SCAN, from cells of slightly less and more volume with the shape and atoms relaxed, at 0 K", "program": "dft", "known_error": "In our tests of r²SCAN on nine mostly stiff crystals without moments, the gap's dE/d ln V was on average 1.0 eV from the measured one and its dE/dP 7 meV per GPa, though a soft crystal's error per GPa can be many times that."}, "notes": ["The remaining notes are on the crystal's structure and ground state.", "The gap in r²SCAN is typically 20 to 30% too narrow, by our tests."], "values": {"gap_slope_with_pressure_meV_per_GPa": 17.4, "gap_slope_with_log_volume_eV": -1.42, "least_direct_gap_slope_with_log_volume_eV": -1.42, "hydrostatic_bulk_modulus_GPa": 81.4}, "structure": {"cell": {"a": 5.488}, "sites": [["Ba", "3c", 0, 0.5, 0.5], ["Si", "1a", 0, 0, 0], ["O", "1b", 0.5, 0.5, 0.5], ["O", "4e", 0.173, 0.173, 0.173]], "relaxed_in": "r²SCAN", "starting_structure": "a calculated one from the Open Quantum Materials Database"}, "ground_state": {"method": "r²SCAN", "program": "dft", "energy_above_hull_meV_per_atom": 89, "band_gap_eV": 3.46, "magnetic_order": "none"}, "notes_on_the_results": {"notes": ["With 2% less and more volume (steps of 0.02 in ln V), and the shape and atoms relaxed, the pressure changes by +1.70 and −1.56 GPa, which is a bulk modulus of 81.4 GPa.", "The r²SCAN gap changes by +28 meV when squeezed and by −29 meV when stretched, so dE/d ln V is −1.42 eV and dE/dP is 17.4 meV per GPa.", "The gap stays direct, so the least direct gap has nearly the same slope.", "The remaining notes are on the crystal's structure and ground state.", "The crystal lies 89 meV per atom above another structure of this formula, a measured one (COD 2106454) in space group I4/mcm."]}, "run_times": {"this_property": ["r²SCAN relaxation in a fixed cell, 3 runs (9 atoms, 256 k-points): from 11 s (1 step) to 19 s (3 steps) on 4 vCPUs (AMD EPYC), summing to 45 s.", "r²SCAN single point with band energies, 3 runs (9 atoms, 54 k-points, bands at 18 k-points): 7 to 9 s each on 4 vCPUs (AMD EPYC), summing to 24 s.", "Together these used 4.6 vCPU-minutes."]}}